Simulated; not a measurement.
{"formula": "Sc6MgSn", "space_group": "P4/mmm", "property": "optical response and colour of a metal", "method": {"name": "r²SCAN", "program": "dft", "known_error": "In our tests on 21 metals, its reflectance near 633 nm missed the measured one by 4 percentage points in the median, but by 19 to 28 in copper, TiN and AuAl₂, and in an earlier test by 38 in VN."}, "notes": ["The spectrum is that of independent particles, without local fields or spin–orbit coupling. The free electrons' damping isn't calculated, but taken as 0.1 eV. The transitions between bands are smeared by 0.1 eV, and their lifetimes, which would smooth peaks and dips, are left out.", "A reflectance is a flat surface's at normal incidence, and the colour is that of its mirror reflection in daylight. They and ε are means over polarisations. The film is free-standing and has that mean ε, and the sunlight is AM1.5G. The sphere is far smaller than the wavelength, and a value for a range is a mean over photon energy.", "These are the figures of the magnetic order that is given, and can change much with that order. The plasma energy and colour can be far off if the moments are false.", "The lowest plasmon is taken as the first energy at which ε₁ rises through zero with an ε₂ under 2, or under 5 if that zero is sharp. The strongest peak of energy loss can lie far higher. Over 8 eV ε₁ often grazes zero, so the plasmon can be many eV wide, and another zero could have counted. Its energy hasn't been tested against measurement.", "The remaining notes are on the crystal's structure and ground state.", "r²SCAN can give a metal moments that are too large, or that the real one lacks, and can choose the wrong order."], "values": {"unscreened_plasma_energy_of_free_electrons_eV": 2.7, "least_unscreened_plasma_energy_over_polarisations_eV": 2.36, "polarisation_of_plasmon_and_onset": "across c", "lowest_plasmon_eV": 13.2, "interband_onset_eV": null, "reflectance_percent": {"450 nm": 41, "550 nm": 47, "633 nm": 53, "650 nm": 54}, "permittivity_at_633_nm": {"ε1": -3.4, "ε2": 13}, "interband_ε2": {"0.5 eV": 67, "0.75 eV": 47, "1 eV": 33, "1.25 eV": 25, "1.5 eV": 20, "2 eV": 12, "3 eV": 9.8, "5 eV": 7.8}, "plasmonic_quality_−ε1/ε2_at_633_nm": 0.27, "colour_CIELAB": {"L*": 75, "a*": 4, "b*": 7, "C*": 8}, "sunlight_absorbed_by_an_opaque_piece_percent": 44, "daylight_through_a_10_nm_film_percent": 39, "width_of_hyperbolic_range_eV": 0.0, "absorption_of_a_small_sphere_in_water_um2_per_um3": {"400 to 700 nm": 23, "700 to 1350 nm": 6.5}, "mean_interband_ε2_from_800_to_2500_nm": 36}, "structure": {"cell": {"a": 4.531, "c": 9.208}, "sites": [["Sc", "1a", 0, 0, 0], ["Sc", "1b", 0, 0, 0.5], ["Sc", "4i", 0, 0.5, 0.2554], ["Mg", "1c", 0.5, 0.5, 0], ["Sn", "1d", 0.5, 0.5, 0.5]], "relaxed_in": "r²SCAN", "starting_structure": "a calculated one from the Alexandria database"}, "ground_state": {"method": "r²SCAN", "program": "dft", "energy_above_hull_meV_per_atom": 34, "magnetic_order": "ferromagnetic"}, "notes_on_the_results": {"notes": ["The free electrons' plasma energy is 2.70 eV (2.9 across c and 2.4 along c). The plasmon is given for light polarised across c, where the crystal conducts best. That polarisation's ε₁ first rises through zero at 2.62 eV, but with an ε₂ of 9.9 that is too damped to count as a plasmon. The lowest zero that is sharp, or has little loss, is the plasmon at 13.20 eV.", "Up to 8 eV, the mean ε₂ of the transitions between bands has a local peak of 8.1 at 4.8 eV. For light polarised across c, the ε₂ of the transitions between bands is already over 1 at 0.3 eV, the lowest energy that is looked at, so no onset is given. A clear window, in which it stays under 1 just above the plasmon, is looked for only where the plasmon lies under 5 eV.", "At 633 nm, depending on the polarisation, it reflects 51% across c and 56% along c, a contrast of 5 points.", "Between 0.5 and 5 eV, a small sphere of it in water absorbs with its most prominent peak at 4.00 eV, where its cross-section for each volume is 57 μm² per μm³ and ε is −0.78 + 6.2i for the polarisation that absorbs most. The sphere's plasmon needs ε₁ near −3.5 and a small ε₂.", "From 3.11 eV to 3.51 eV, ε₁ is negative for one polarisation and positive for another, and that is the widest of several such stretches. But to count as hyperbolic it has to be larger in size than ε₂ in both, and no such range is 0.05 eV wide. Within that stretch it comes nearest at 3.36 eV, where ε is −1.2 + 8.9i across c and 1.0 + 8.4i along c."]}, "run_times": {"this_property": ["r²SCAN single point with independent-particle optics (8 atoms, 486 k-points, 133 bands, k·p interpolation between the k-points, spin-polarised): 2.8 min on 4 vCPUs (Intel Xeon)."]}}